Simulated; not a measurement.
{"formula": "Cr2CoIr9", "space_group": "P4/mmm", "property": "electric field gradients and quadrupole couplings", "method": {"name": "r²SCAN", "program": "dft", "known_error": "These runs use the DFT code's usual PAW data, as the ground state did."}, "notes": ["The gradients are for atoms at rest. Vzz is the tensor's principal value of largest size. A coupling is the size of eQVzz/h, for the isotope's tabulated quadrupole moment Q (Stone, IAEA, INDC(NDS)-0833, 2021). A site's number counts its element's sites in the structure's order.", "Spin–orbit coupling is left out, which can move the gradients at and beside Ir. In our tests it moved some heavy elements' by next to nothing, and Bi's in Bi₂Se₃ by over half.", "The gradients are those of the magnetic state, whose order, uneven filling of the orbitals or slight distortion can give a site a gradient or an asymmetry that the structure's symmetry forbids. Where it makes a site's atoms differ, the largest is given. An NQR line leaves out the hyperfine field of that order, which would split it.", "The remaining notes are on the crystal's structure and ground state.", "r²SCAN puts the magnetic metals Cr, Fe and Co too low in energy beside many of their compounds, so one that has been made can seem unstable, most of all where that element is among its competing phases.", "r²SCAN can give a metal moments that are too large, or that the real one lacks, and can choose the wrong order."], "caution": "Some of these results are doubtful; see the notes after them.", "structure": {"cell": {"a": 3.799, "c": 11.399}, "sites": [["Cr", "2g", 0, 0, 0.3324], ["Co", "1a", 0, 0, 0], ["Ir", "1c", 0.5, 0.5, 0], ["Ir", "2e", 0, 0.5, 0.5], ["Ir", "2h", 0.5, 0.5, 0.3329], ["Ir", "4i", 0, 0.5, 0.1662]], "relaxed_in": "r²SCAN", "starting_structure": "a calculated one from the Alexandria database"}, "values": {"sites": {"Cr": {"Vzz_1e21_V_per_m2": null}, "Co": {"Vzz_1e21_V_per_m2": -0.73, "asymmetry": 0.0, "isotope": "59Co", "quadrupole_coupling_size_MHz": 7.43, "highest_NQR_line_MHz": 1.59}, "Ir1": {"Vzz_1e21_V_per_m2": -5.95, "asymmetry": 0.0, "Vzz_axis": "along c", "isotope": "191Ir", "quadrupole_coupling_size_MHz": 117, "highest_NQR_line_MHz": 58.7}, "Ir2": {"Vzz_1e21_V_per_m2": -4.25, "asymmetry": 0.34, "Vzz_axis": "at right angles to c", "isotope": "191Ir", "quadrupole_coupling_size_MHz": 83.8, "highest_NQR_line_MHz": 42.7}, "Ir3": {"Vzz_1e21_V_per_m2": -5.8, "asymmetry": 0.0, "Vzz_axis": "along c", "isotope": "191Ir", "quadrupole_coupling_size_MHz": 114, "highest_NQR_line_MHz": 57.2}, "Ir4": {"Vzz_1e21_V_per_m2": -6.43, "asymmetry": 0.13, "Vzz_axis": "at right angles to c", "isotope": "191Ir", "quadrupole_coupling_size_MHz": 127, "highest_NQR_line_MHz": 63.6}}}, "ground_state": {"method": "r²SCAN", "program": "dft", "energy_above_hull_meV_per_atom": 27, "magnetic_order": "ferrimagnetic"}, "notes_on_the_results": {"notes": ["In 10²¹ V/m², Vzz comes out as −0.13 (asymmetry 0.00) at Cr. That isn't given as a value, since it changes much with the k-points.", "By Löwdin's projections in the DFT code, Ir1's d orbitals hold 7.92 electrons, and dxy + dx²−y² − (dxz + dyz)/2 − dz² is +0.08, with z along the axis of Vzz; Ir3's d orbitals hold 7.88 electrons, and dxy + dx²−y² − (dxz + dyz)/2 − dz² is +0.06, with z along the axis of Vzz; Ir4's d orbitals hold 7.90 electrons, and dxy + dx²−y² − (dxz + dyz)/2 − dz² is +0.06, with z along the axis of Vzz. These counts move charge from anions to cations, so they compare only between sites with like neighbours, and to about 0.03 electron. A positive imbalance makes Vzz more positive, but uneven p orbitals, which aren't counted, often outweigh it.", "The gradient at Ir1, Ir2, Ir3 and Ir4 is less sure than the known error says.", "At Co, a coarser mesh of k-points may change the gradient by up to a quarter, or by 0.04 × 10²¹ V/m² where it is small."]}, "run_times": {"this_property": ["r²SCAN single point with electric field gradients (12 atoms, 1,152 k-points, spin-polarised): 1.8 min on 16 vCPUs (Intel Xeon).", "r²SCAN single point with electric field gradients on a coarser k-mesh as a check (12 atoms, 486 k-points, spin-polarised): 67 s on 4 vCPUs (Intel Xeon).", "r²SCAN single point (12 atoms, 486 k-points, spin-polarised): 61 s on 16 vCPUs (Intel Xeon).", "Together these used 49 vCPU-minutes."]}}